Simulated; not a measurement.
{"formula": "Pb2InUS6", "space_group": "R3", "property": "refractive index and optical absorption", "method": {"name": "r²SCAN+rVV10 by independent particles, moved to HSE06's gap, without excitons, local fields, phonons or spin–orbit coupling", "program": "dft", "known_error": "We have no test on magnets, and in our tests on 54 other crystals with direct gaps over 1.2 eV, it missed the refractive index measured below the gap by 3% on average."}, "notes": ["In a magnet one shift for all transitions is crude, and those within an ion's own shell, which colour many such crystals, are missing. With Pb and uranium, spin–orbit coupling could lower the edge by anything from almost nothing to about 1.2 eV, and no value from this spectrum is corrected for that. If p, d or f levels of Pb and uranium form a band edge, spin–orbit coupling mixes them, which can brighten a weak or forbidden transition, though not one that parity forbids. r²SCAN+rVV10 misplaces the f levels of uranium, so the transitions from or to them are unreliable.", "Spin–orbit coupling, which is left out, splits a partly filled f shell, and may change the gap and this spectrum markedly.", "The onsets share the error of HSE06's gap. We have no test on such magnets, and in our tests on four magnetic dioxides of actinides HSE06 missed the measured gap by 0.3 eV on average.", "The remaining notes are on the crystal's structure and ground state.", "A partly filled 5f shell has several states in r²SCAN, and a calculation can end in one that is up to 0.1 eV per atom above the lowest, with another gap and another ranking of the magnetic orders.", "The ground state's moments on uranium are the spins alone, without the orbital moments that spin–orbit coupling brings. The real moments on uranium, and their order, may be quite different, or they may vanish.", "r²SCAN puts the filled 5f levels of uranium too high and the empty ones too low, so the real gap may be much wider than r²SCAN's.", "With spin–orbit coupling a gap in r²SCAN+rVV10 is usually too narrow, so it needn't be nearer the real one than the gap without.", "r²SCAN+rVV10 can choose the wrong magnetic order, or give one to a crystal that really has none."], "caution": "Some of these results are doubtful; see the notes after them.", "values": {"refractive_index_at_long_wavelengths": 2.82, "electronic_permittivity": 7.95, "refractive_index_at_589_nm": 3.19, "refractive_index_at_589_nm_by_polarisation": {"across c": 3.24, "along c": 3.09}, "birefringence_at_long_wavelengths": 0.106, "birefringence_at_589_nm": 0.147, "abbe_number": null, "onset_of_direct_absorption_at_1_per_μm_eV": 2.31, "onset_above_band_gap_eV": 0.35, "onset_of_direct_absorption_at_10_per_μm_eV": 2.69, "direct_absorption_at_589_nm_per_μm": 0.11, "efficiency_of_an_ideal_solar_cell_0.5_μm_thick_by_direct_absorption_percent": 14.3}, "structure": {"cell": {"a": 7.074, "c": 17.607}, "sites": [["Pb", "3a", 0, 0, 0], ["Pb", "3a", 0, 0, 0.497], ["In", "3a", 0, 0, 0.2144], ["U", "3a", 0, 0, 0.7108], ["S", "9b", 0.0732, 0.7245, 0.2853], ["S", "9b", 0.0775, 0.3454, 0.7865]], "relaxed_in": "r²SCAN+rVV10", "starting_structure": "a calculated one from the Alexandria database"}, "ground_state": {"method": "r²SCAN+rVV10", "program": "dft", "energy_above_hull_meV_per_atom": 62, "magnetic_order": "antiferromagnetic"}, "notes_on_the_results": {"notes": ["Every transition is moved up by 0.86 eV, which makes the least direct gap 2.04 eV, as in HSE06. The band gap in HSE06 is 1.96 eV, and without phonons nothing is absorbed between the two.", "The transition across r²SCAN+rVV10's least direct gap is forbidden or nearly so: its Kane energy 2|p|²/m is under 0.01 eV. The first transition at that point whose mean Kane energy is 1 eV or more lies 2.36 eV higher.", "The polarisations' onsets lie close together: their spread, from where one reaches 1 per μm to where all do, is 0.04 eV.", "Up to 9 eV, the mean ε₂, smoothed by 0.1 eV, has peaks of 14 at 5.6 eV and 4.3 at 8.4 eV.", "Light of 589 nm lies above the direct gap, so the index there is the real part of a complex one, which we haven't tested and which can change fast with the wavelength. The mean index rises by 0.3680 from 656 to 486 nm, for an Abbe number of 6.0, which doesn't count, since the crystal absorbs at or near those wavelengths.", "Sunlight (AM1.5G) offers 15.5 mA/cm² above the band gap of 1.96 eV, of which a film 500 nm thick on a mirror, with no reflection at its front, absorbs 9.4 by direct transitions. With only the radiative loss of a perfect absorber with that gap, a film's efficiency would be 14.3%.", "The remaining notes are on the crystal's structure and ground state.", "The spins lie 7.1 Å or more apart and hardly couple, so they would be paramagnetic at all but the lowest temperatures."]}, "run_times": {"this_property": ["HSE06 single point with band energies (20 atoms, 16 k-points, bands at 2 k-points, spin-polarised): 6.5 min on 16 vCPUs (Intel Xeon).", "HSE06 single point with band energies (20 atoms, 16 k-points, bands at 2 k-points, spin-polarised): 4.2 min on 32 vCPUs (Intel Xeon).", "PBEsol+U single point, 2 runs (20 atoms, 4 k-points, spin-polarised): 11 to 20 s each on 4 vCPUs (Intel Xeon).", "PBEsol+U search for the lowest filling of the orbitals (20 atoms, 4 k-points, spin-polarised, light settings): 22 s on 4 vCPUs (Intel Xeon).", "r²SCAN+rVV10 single point with independent-particle optics, 2 runs (20 atoms, 81 k-points, spin-polarised): 2.4 min (1 k-point for the optics, 54 empty bands) and 32 min (117 empty bands, k·p interpolation between the k-points) on 16 vCPUs (Intel Xeon).", "Together these used 13 vCPU-hours."]}}